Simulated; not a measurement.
{"formula": "ScZrTi", "space_group": "P-6m2", "property": "orbital make-up of the electronic states", "method": {"name": "r²SCAN, with Löwdin's projections of the states", "program": "our DFT code", "known_error": "In our tests on 61 crystals, our DFT code and VASP agreed within 0.05 eV on a centre and 1 point on a share nine times in ten, but another choice of orbitals often changes a share by 10 to 60% of itself, and typically moves a centre by 0.1 eV, or by 0.3 for an early metal's d and 0.7 for a metal's p."}, "notes": ["Our DFT code projects the states on free atoms' orbitals, made orthogonal by Löwdin's method, and our own script averages over energy, so counts and shares are approximate.", "A shell's centre is the mean energy of the middle 80% of its filled states, over all its element's atoms, and its marks are the means around their 10% and 90% points. Its count includes its share of the bonds, so a formally empty shell has one too.", "Energies are from the Fermi level, and states are counted down to −17 eV. A shell may have gaps between its marks, so its centre is a mean and needn't be a level. Weight in a distant band can pull a mark far out, and the centre too.", "Densities of states are of both spins, and are converged to about 5%, except beside narrow peaks and in dips. Those at the Fermi level are averaged over about 0.1 eV, so beside a steep edge they take in its tail.", "The rest of the states lies in shells that aren't named, such as most elements' outer s, or in no orbital, as between the atoms. Most metals' empty p shells aren't projected on, so their neighbours' counts and shares take in part of that weight.", "The d shell of Sc is wide enough to take in part of the neighbours' states, so its weight in the filled states and at the Fermi level can be too high.", "The remaining notes are on the crystal's structure and ground state.", "r²SCAN can give a metal moments that are too large, or that the real one lacks, and can choose the wrong order."], "structure": {"cell": {"a": 4.886, "c": 3.106}, "sites": [["Sc", "1a", 0, 0, 0], ["Zr", "1d", "1/3", "2/3", 0.5], ["Ti", "1e", "2/3", "1/3", 0]], "relaxed_in": "r²SCAN", "starting_structure": "a calculated one from the Alexandria database"}, "values": {"filled_shells": {"Sc 3d": {"electrons_per_atom": 2.0, "centre_eV": -1.05, "lower_mark_eV": -2.3, "upper_mark_eV": -0.2}, "Zr 4d": {"electrons_per_atom": 3.1, "centre_eV": -1.26, "lower_mark_eV": -2.4, "upper_mark_eV": -0.3}, "Ti 3d": {"electrons_per_atom": 2.9, "centre_eV": -0.88, "lower_mark_eV": -2.0, "upper_mark_eV": -0.2}}, "states_at_the_fermi_level_per_eV_per_atom": 0.96, "mean_states_per_eV_per_atom_in_ranges_from_the_fermi_level": {"−1.5 to 0 eV": 1.42, "−0.3 to 0 eV": 1.33, "0 to 0.3 eV": 0.75, "0 to 1.5 eV": 1.32}, "shares_at_the_fermi_level_percent": {"Ti 3d": 36, "Zr 4d": 25, "Sc 3d": 22, "the rest": 17}, "states_at_the_fermi_level_per_eV_per_atom_of_its_element": {"Sc 3d": 0.63, "Zr 4d": 0.73, "Ti 3d": 1.05}}, "ground_state": {"method": "r²SCAN", "program": "our DFT code", "energy_above_hull_meV_per_atom": 83, "magnetic_order": "ferromagnetic"}, "notes_on_the_results": {"notes": ["Within 1.5 eV of the Fermi level the density of states, per eV and atom and averaged over about 0.1 eV, is highest (2.78) at the upper end of that range. Within 1.5 eV of the Fermi level it is lowest (0.68) at +0.30 eV."]}, "run_times": {"this_property": ["Our DFT code, r²SCAN single point with density of states (3 atoms, 891 k-points, 5,376-point k-mesh for the density of states, spin-polarised): 2.1 min on 4 vCPUs (Intel Xeon)."]}}